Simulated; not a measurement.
{"formula": "C4H16Mn2N2O14P2", "space_group": "P2_1/c", "property": "relaxed structure and formation energy", "method": {"name": "r²SCAN+U+rVV10 (U = 1.7 eV on Mn)", "program": "dft", "known_error": "On molecular and organic crystals with hydrogen in our tests, none with a Hubbard U, it put 14 formation energies 0.1 eV per atom below their measured enthalpies, and made volumes 5% too small, on average. Its competing phases and elements may have used any of our builds. Put on one zero, their energies agreed within 0.13 meV per atom in nine of ten, but about one magnetic run in fifty ended in another state."}, "notes": ["DFT took every step of the relaxation. No distortion of lower symmetry was looked for, except any that an order of spins or orbitals brings, so the crystal may be unstable against one.", "The hull is built from a list of measured and predicted phases of these elements, in the same method. Most of those were relaxed by a learned potential and then loosely by DFT, which in a few left the potential's cell as it was.", "The energies of the metals with a U, and of O₂, F₂ and Cl₂, each have a shift that is fitted to measured formation enthalpies.", "The formation energy leaves out zero-point energy, which matters with so much hydrogen, and in our tests those of compounds rich in N–H bonds lay 0.06 to 0.19 eV per atom below their measured enthalpies.", "An organic compound can lie far above the hull and still keep, since its bonds change only over high barriers.", "The groups are judged by their atoms' distances, and leave out bonds to metals.", "A label such as H1 counts that element's sites, in the structure's order.", "Our list of phases has no other structure of this formula, so none was compared.", "Its gap is called direct or indirect in the zone of the magnetic cell, which is twice as large as the crystal's primitive cell and folds its bands.", "In our tests on oxides of divalent Mn or Ni, the gap in r²SCAN with a U was mostly too narrow, by up to 1.8 eV.", "r²SCAN+U+rVV10 can choose the wrong magnetic order, or give one to a crystal that really has none."], "values": {"formation_energy_eV_per_atom": -1.243, "energy_above_hull_meV_per_atom": 56, "band_gap_eV": 2.55, "gap_is_direct": true, "least_direct_gap_eV": 2.55, "density_g_per_cm3": 2.29, "volume_Å3_per_atom": 8.85, "magnetic_order": "antiferromagnetic", "kind_of_order_is_decided_in_this_method": true, "net_moment_μB_per_formula_unit": 0.0, "covalent_groups_of_non_metals_per_formula_unit": {"C2H10N2": 1, "H2O": 2, "HPO4": 2, "C2O4": 1}, "dimensions_of_bonding": 3, "is_polar": false, "nearest_neighbours_Å": {"H–O": 0.98, "N–H": 1.03, "H–C": 1.09, "C–O": 1.25, "P–O": 1.52, "Mn–O": 2.1}, "neighbours": {"N": "3 H (1 at 1.03, 1 at 1.04 and 1 at 1.05 Å) and 1 C at 1.48 Å", "H1 and H4": "1 N at 1.03 to 1.04 Å, facing 1 O at 1.77 to 1.85 Å (N–H···O 153 to 169°)", "H2": "1 N at 1.05 Å, facing 1 O at 1.72 Å (N–H···O 165°)", "H3 and H5": "1 C at 1.09 Å", "H6 and H8": "1 O at 0.98 Å, facing 1 O at 1.81 to 1.82 Å (O–H···O 163 to 165°)", "H7": "1 O at 0.99 Å, facing 1 O at 1.68 Å (O–H···O 162°)", "Mn": "6 O at 2.10 to 2.26 Å [MnO₆ octahedron, angles 73 to 104°]", "C1": "2 O at 1.25 and 1.26 Å (126° apart) and 1 C at 1.54 Å", "C2": "2 H at 1.09 Å (110° apart), 1 N at 1.48 Å and 1 C at 1.52 Å (N–C–C 110°)", "P": "4 O (2 at 1.52, 1 at 1.53 and 1 at 1.61 Å)", "O1 and O4": "1 C at 1.25 to 1.26 Å and 1 Mn at 2.26 Å (C–O–Mn 116°)", "O2, O3 and O6": "1 P at 1.52 to 1.53 Å and 1 Mn at 2.10 to 2.14 Å (P–O–Mn 127 to 140°)", "O5": "1 H at 0.99 Å and 1 P at 1.61 Å", "O7": "2 H at 0.98 Å (101° apart) and 1 Mn at 2.25 Å"}, "lowest_mixture_of_other_formulas": [{"formula": "Mn5(HPO4)2(PO4)2·4H2O", "space_group": "C2/c", "share_of_atoms": 0.325, "formation_energy_eV_per_atom": -1.928, "structure_is_from": "the Materials Project"}, {"formula": "NH4HCO3", "space_group": "Pccn", "share_of_atoms": 0.25, "formation_energy_eV_per_atom": -0.981, "structure_is_from": "the Materials Project"}, {"formula": "(NH4)2HPO4", "space_group": "P2_1/c", "share_of_atoms": 0.133, "formation_energy_eV_per_atom": -1.111, "structure_is_from": "the Materials Project"}, {"formula": "NH4MnPO4·H2O", "space_group": "Pmn2_1", "share_of_atoms": 0.117, "formation_energy_eV_per_atom": -1.46}, {"formula": "H2O", "space_group": "R-3", "share_of_atoms": 0.1, "formation_energy_eV_per_atom": -1.085, "structure_is_from": "the Materials Project"}, {"formula": "C", "share_of_atoms": 0.075}], "energy_above_that_mixture_meV_per_atom": 56}, "structure": {"cell": {"a": 5.314, "b": 8.83, "c": 15.43, "beta": 102.1}, "sites": [["N", "4e", 0.0532, 0.073, 0.1166], ["H", "4e", -0.0007, 0.1839, 0.1022], ["H", "4e", 0.0898, 0.516, 0.3585], ["H", "4e", 0.1638, 0.6217, 0.5573], ["H", "4e", 0.208, 0.079, 0.1705], ["H", "4e", 0.281, 0.0525, 0.0221], ["H", "4e", 0.3392, 0.656, 0.8777], ["H", "4e", 0.4307, 0.1816, 0.4493], ["H", "4e", 0.3661, 0.7325, 0.7922], ["Mn", "4e", 0.2987, 0.5027, 0.1823], ["C", "4e", 0.0948, 0.5566, 0.9865], ["C", "4e", 0.1151, 0.5043, 0.5386], ["P", "4e", 0.1893, 0.2345, 0.3212], ["O", "4e", 0.0398, 0.608, 0.9087], ["O", "4e", 0.098, 0.7032, 0.2068], ["O", "4e", 0.2549, 0.1019, 0.8009], ["O", "4e", 0.2899, 0.5894, 0.0439], ["O", "4e", 0.254, 0.2191, 0.4272], ["O", "4e", 0.3502, 0.1199, 0.2827], ["O", "4e", 0.4712, 0.6965, 0.8484]], "relaxed_in": "r²SCAN+U+rVV10 (U = 1.7 eV on Mn)", "before_relaxation": {"source": "a measured one from the Crystallography Open Database", "space_group": "P2_1/c", "cell": {"a": 5.457, "b": 8.965, "c": 15.382, "beta": 101.59}, "sites": [["N", "4e", 0.0593, 0.0733, 0.1171], ["H", "4e", 0.002, 0.176, 0.102], ["H", "4e", 0.054, 0.522, 0.359], ["H", "4e", 0.135, 0.605, 0.553], ["H", "4e", 0.195, 0.076, 0.163], ["H", "4e", 0.252, 0.045, 0.021], ["H", "4e", 0.361, 0.646, 0.871], ["H", "4e", 0.393, 0.21, 0.433], ["H", "4e", 0.44, 0.72, 0.81], ["Mn", "4e", 0.2828, 0.5162, 0.1818], ["C", "4e", 0.0868, 0.5598, 0.9858], ["C", "4e", 0.1142, 0.5043, 0.5377], ["P", "4e", 0.2097, 0.2404, 0.3194], ["O", "4e", 0.0321, 0.6057, 0.9073], ["O", "4e", 0.0625, 0.6984, 0.2101], ["O", "4e", 0.2549, 0.0956, 0.8012], ["O", "4e", 0.2683, 0.6014, 0.0434], ["O", "4e", 0.2704, 0.2216, 0.4252], ["O", "4e", 0.382, 0.1398, 0.2795], ["O", "4e", 0.4794, 0.6762, 0.8505]]}}, "measured": ["The calculation began from the structure of COD 7010604 (Lethbridge et al., Journal of the Chemical Society, Dalton Transactions, 2001, doi:10.1039/b101005k)."], "notes_on_the_results": {"notes": ["Through its 6 O, Mn shares corners with 3 P. Through its 4 O, P shares corners with 3 Mn. That count leaves out N and C.", "Started from a learned potential's guess instead, DFT ends with 20 of the 80 atoms over 0.15 Å from the places that are given, by up to 0.53 Å for H, in a cell that is strained by up to 3%. That is 19 meV higher for all 80 atoms together.", "The formation energy is relative to N₂ molecules, H₂ molecules, Mn's fitted energy, graphite, black P (measured enthalpies usually start from red P or else from white P, which lies higher) and O₂'s fitted energy.", "Occupations of the d shells' natural orbitals, out of 1 for each spin, with U = 1.7 eV on Mn: Mn, majority 1.00 × 3, 0.99 × 2 and minority 0.08, 0.07, 0.03, 0.02 × 2."]}, "run_times": {"relaxation_and_ground_state": ["The learned potential PET-OMat, first guess at the structure, which DFT may not use (80 atoms): 28 s on 4 vCPUs (AMD EPYC).", "r²SCAN+U+rVV10 single point, 32 runs (spin-polarised): from 12 s (80 atoms, 18 k-points, light settings) to 35 s (160 atoms, 6 k-points, light settings) on 16 vCPUs (AMD EPYC), summing to 11 min.", "r²SCAN+U+rVV10 relaxation, 11 runs (spin-polarised): from 42 s (80 atoms, 16 k-points, 6 steps) to 2.1 min (160 atoms, 36 k-points, 2 steps) on 16 vCPUs (AMD EPYC), summing to 13 min.", "r²SCAN+U+rVV10 single point with band energies, 2 runs (160 atoms, 36 k-points, spin-polarised): 2.7 min (bands at 27 k-points) and 3.6 min (bands at 45 k-points) on 16 vCPUs (AMD EPYC).", "Together these used 8.1 vCPU-hours."]}}